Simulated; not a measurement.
{"formula": "BaCa5As4", "space_group": "C2/m", "property": "Bader charges", "method": {"name": "r²SCAN+rVV10, with Bader's analysis of the density", "program": "our DFT code", "known_error": "In our tests on over 100 crystals, our DFT code's and VASP's mean charges of an element differed by 0.01 e in the median, and by about 0.3 e at most, in perchlorates, where our DFT code's match a calculation with all the electrons."}, "notes": ["Sites are numbered by element in the order of the structure's list, and are given only where an element's atoms differ by 0.05 e or more.", "A Bader charge is not an oxidation state: in a salt it's usually smaller, and in an alloy it also counts how the atoms share the space.", "Our own script averages the atoms' charges, and gives any maximum of the density on a bond between two like atoms of a non-metal or metalloid to those atoms."], "caution": "The crystal's structure or ground state is in some doubt; see the notes after the results.", "structure": {"cell": {"a": 17.552, "b": 4.68, "c": 7.497, "beta": 95.04}, "sites": [["Ba", "2a", 0, 0, 0], ["Ca", "2c", 0, 0, 0.5], ["Ca", "4i", 0.3252, 0, 0.0096], ["Ca", "4i", 0.336, 0, 0.5205], ["As", "4i", 0.1915, 0, 0.2427], ["As", "4i", 0.4529, 0, 0.2686]], "relaxed_in": "r²SCAN+rVV10", "starting_structure": "a calculated one from the Alexandria database"}, "values": {"mean_charges_e": {"Ba": 1.27, "Ca": 1.4, "As": -2.07}, "charges_of_unlike_sites_e": {"As1": -2.14, "As2": -1.99}, "mean_basin_volumes_Å3": {"Ba": 28.4, "Ca": 16.4, "As": 49.1}}, "ground_state": {"method": "r²SCAN+rVV10", "program": "our DFT code", "energy_above_hull_meV_per_atom": 107, "magnetic_order": "none"}, "notes_on_the_results": {"notes": ["The remaining notes are on the crystal's structure and ground state.", "At its size, the gap in r²SCAN+rVV10 is typically 20 to 40% too narrow, by our tests, and can be under half the real one."]}, "run_times": {"this_property": ["Our DFT code, r²SCAN+rVV10 single point with Bader charges (10 atoms, 150 k-points): 13 s on 16 vCPUs (AMD EPYC)."]}}